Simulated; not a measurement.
{"formula": "K6Si2O7", "space_group": "P2_1/c", "property": "Seebeck coefficient against doping and temperature", "of": {"carriers": "electrons"}, "method": {"name": "Boltzmann equation at a constant relaxation time, on HSE06's bands with spin–orbit coupling, as our own script fitted them to its levels and r²SCAN's", "program": "The DFT code and BoltzTraP2 26.3.1", "known_error": "In our only tests with gaps over 1 eV in r²SCAN, on three oxides and TiCoSb, whose gaps reach 2.2 eV, it fell short of all 14 measured coefficients, typically by a third. Our checks add no k-points between the lines that a note describes, so a value can occasionally be off by several times what they show, above all where many bands cross near an edge, as in a supercell."}, "notes": ["Each mass is that of one parabolic band with as many electrons and the same conductivity or Seebeck coefficient.", "The values without an axis are for grains of all orientations side by side. In so low a symmetry the axes are the conductivity's principal ones, which are found anew at each doping and temperature.", "While one sign of carrier conducts, the coefficient depends on how the relaxation time changes with energy, and not on its length. The second set of values has scattering in proportion to the density of states, which in doped crystals missed measurements by more, nearly always falling short, and sometimes had the wrong sign.", "The highest power factor is sought among the dopings of 10¹⁷ to 10²¹ per cm³ that give the coefficient the carriers' own sign, and leave the Fermi level within 0.5 eV of the gap.", "Doping only moves the Fermi level in the static crystal's bands, which is crude at 10²¹ per cm³. Phonon drag and polarons are left out, and whether the crystal can be so doped or so heated isn't calculated.", "The remaining notes are on the crystal's structure and ground state.", "The gap in r²SCAN is typically 20 to 30% too narrow, by our tests."], "structure": {"cell": {"a": 6.436, "b": 8.87, "c": 10.855, "beta": 124.88}, "sites": [["K", "4e", 0.1028, 0.2179, 0.2224], ["K", "4e", 0.2931, 0.5262, 0.0454], ["K", "4e", 0.4708, 0.149, 0.0857], ["Si", "4e", 0.174, 0.636, 0.6263], ["O", "2a", 0, 0, 0], ["O", "4e", 0.0054, 0.2147, 0.4346], ["O", "4e", 0.2391, 0.5818, 0.7878], ["O", "4e", 0.4279, 0.6589, 0.6287]], "relaxed_in": "r²SCAN", "starting_structure": "a measured one from the Crystallography Open Database"}, "values": {"net_doping_per_cm3": [1e+18, 1e+19, 1e+20, 1e+21], "seebeck_coefficient_microvolt_per_K": {"300 K": [-400, -210, -66, null], "600 K": [-490, -294, -121, null], "900 K": [-543, -346, -163, null]}, "seebeck_coefficient_with_scattering_by_density_of_states_microvolt_per_K": {"300 K": [-356, -170, -43, null], "600 K": [-443, -249, -85, null], "900 K": [-495, -299, -121, null]}, "seebeck_coefficient_by_axis_microvolt_per_K": {"best conducting": {"300 K": [-400, null, -66, null], "600 K": [-490, -294, -121, null], "900 K": [-543, -347, -163, null]}, "second": {"300 K": [null, null, -66, null], "600 K": [null, -294, -121, null], "900 K": [-543, -347, -163, null]}, "third": {"300 K": [-400, -209, -66, null], "600 K": [-489, -294, -120, null], "900 K": [-543, -346, -163, null]}}, "conductivity_over_relaxation_time_1e18_per_ohm_m_s": {"300 K": [0.058, 0.57, 5.5, null], "600 K": [0.056, 0.56, 5.5, null], "900 K": [0.055, 0.55, 5.4, null]}, "conductivity_over_relaxation_time_by_axis_1e18_per_ohm_m_s": {"best conducting": {"300 K": [0.06, null, 5.8, null], "600 K": [0.059, 0.58, 5.7, null], "900 K": [0.057, 0.57, 5.6, null]}, "second": {"300 K": [null, null, 5.5, null], "600 K": [null, 0.56, 5.4, null], "900 K": [0.055, 0.55, 5.3, null]}, "third": {"300 K": [0.056, 0.55, 5.4, null], "600 K": [0.054, 0.54, 5.2, null], "900 K": [0.053, 0.53, 5.1, null]}}, "fermi_level_above_the_conduction_band_bottom_eV": {"300 K": [-0.05, 0.01, 0.16, null], "600 K": [-0.16, -0.04, 0.14, null], "900 K": [-0.3, -0.11, 0.12, null]}, "conductivity_mass_in_electron_masses": {"300 K": [0.49, 0.49, 0.51, null], "600 K": [0.5, 0.5, 0.52, null], "900 K": [0.51, 0.51, 0.53, null]}, "seebeck_mass_in_electron_masses": {"300 K": [0.48, 0.48, 0.49, null], "600 K": [0.49, 0.49, 0.49, null], "900 K": [0.49, 0.49, 0.5, null]}, "highest_power_factor_over_relaxation_time_1e10_W_per_m_K2_s": {"300 K": 2.9, "600 K": 8.0, "900 K": 15}, "doping_at_that_power_factor_per_cm3": {"300 K": 3e+19, "600 K": 8e+19, "900 K": 2e+20}, "seebeck_coefficient_at_that_power_factor_microvolt_per_K": {"300 K": -132, "600 K": -133, "900 K": -130}, "gap_of_these_bands_eV": 5.25}, "ground_state": {"method": "r²SCAN", "program": "dft", "energy_above_hull_meV_per_atom": 0, "magnetic_order": "none"}, "notes_on_the_results": {"notes": ["The bands are r²SCAN's, corrected by a fit to HSE06's own levels at 36 k-points. Near the edges the fit misses a point that is left out of it by about 1 meV, on average.", "The bands have a gap of 5.25 eV, against a gap of 4.26 eV in r²SCAN with spin–orbit coupling.", "Within 0.3 eV of their bottom, the conduction bands have minima at Γ (one valley).", "The sums count the calculated bands' states within 1.2 eV of the band edges, with BoltzTraP2's limit on the Fermi function's argument (fd._FD_XMAX) set to 60. For the second set, our script finds the mean squared velocity at each energy in bins of 0.005 meV, on up to eight randomly shifted k-meshes.", "BoltzTraP2 interpolated the bands from 368 k-points that symmetry leaves distinct, and misses further points near the edges by about 1 meV. The crystal's lattice planes lie up to 8.9 Å apart, so each k-point near a band edge was put on a line of 12 across the zone, at right angles to those planes. As a check, the sums were repeated with lines of half as many, and with a Fourier series that is smoother from one line to the next, each time with other random shifts. That changes the given tables of Seebeck coefficients and conductivities by 5% or less, with a coefficient's size taken as at least 86 μV/K and at most 500. Any that it changes by over 5%, or doesn't give, is null, as is an axis's coefficient wherever its conductivity is. So is any mass or power factor that rests on one, or itself changes by over 10%, or whose best doping isn't settled.", "A Seebeck coefficient is also null where the Fermi level would lie over 0.5 eV beyond the gap, which wasn't calculated."]}, "run_times": {"this_property": ["r²SCAN+SOC single point with band energies, 4 runs (30 atoms, 24 k-points): from 18 s (bands at 6 k-points) to 1.8 min (bands at 74 k-points) on 16 vCPUs, summing to 4.5 min.", "Gaussian-process model of a hybrid's correction to the bands, 3 runs: 1 to 2 s each on 4 vCPUs (AMD EPYC), summing to 4 s.", "HSE06+SOC single point with band energies, 5 runs (30 atoms, 12 k-points, bands at 6 k-points, light settings): 2.5 to 3.2 min each on 32 vCPUs (Intel Xeon), summing to 14 min.", "r²SCAN+SOC single point with band energies, 4 runs (30 atoms, 24 k-points, bands at 64 k-points): 73 s to 2.7 min each on 16 vCPUs (Intel Xeon), summing to 9.2 min.", "BoltzTraP2, band interpolation and Boltzmann transport, 3 runs (30 atoms, 17 bands): from 11 s (368 irreducible k-points) to 12 s (263 irreducible k-points) on 4 vCPUs (AMD EPYC), summing to 34 s.", "BoltzTraP2, band interpolation and search for valleys (30 atoms, 17 bands, 118 irreducible k-points): 3 s on 4 vCPUs (AMD EPYC).", "Together these used 11 vCPU-hours."]}}